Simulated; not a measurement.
{"formula": "Ca6PdBi2", "space_group": "P-62m", "property": "plasma frequency and Fermi velocity", "method": {"name": "r²SCAN+rVV10", "program": "The DFT code and BoltzTraP2 26.3.1", "known_error": "In our tests on 28 metals, its plasma frequencies missed the measured ones by 13% in the median and were mostly too high, most of all in the magnets Fe and FeSn, at 1.7 and 2.6 times the measured."}, "notes": ["BoltzTraP2 interpolated the bands from 450 irreducible k-points. The sums over the Fermi surface are at 300 K, without spin–orbit coupling. The plasma frequency is Drude's, unscreened. All electrons are taken to have one mean free path λ, which isn't calculated. Correlations that make electrons heavier are left out.", "These are the figures of the magnetic order that is given, and can change much with that order."], "caution": "The crystal's structure or ground state is in some doubt; see the notes after the results.", "structure": {"cell": {"a": 8.398, "c": 4.525}, "sites": [["Ca", "3f", 0.4061, 0, 0], ["Ca", "3g", 0.757, 0, 0.5], ["Pd", "1a", 0, 0, 0], ["Bi", "2d", "1/3", "2/3", 0.5]], "relaxed_in": "r²SCAN+rVV10", "starting_structure": "a calculated one from the Alexandria database"}, "values": {"plasma_frequency_eV": 1.5, "rms_fermi_velocity_1e5_m_per_s": 2.39, "resistivity_times_mean_free_path_1e-16_ohm_m2": 63.2, "lowest_plasma_frequency_eV": 0.9, "highest_plasma_frequency_eV": 2.26, "resistivity_times_mean_free_path_along_best_axis_1e-16_ohm_m2": 33.6, "resistivity_times_mean_free_path_along_worst_axis_1e-16_ohm_m2": 113, "spin_polarisation_of_current_percent": 8}, "ground_state": {"method": "r²SCAN+rVV10", "program": "dft", "energy_above_hull_meV_per_atom": 52, "magnetic_order": "ferromagnetic", "kind_of_order_is_decided_in_this_method": false}, "notes_on_the_results": {"notes": ["The plasma frequency is 0.90 eV in the ab plane and 2.26 along c, with a root mean square of 1.50.", "The resistivity times λ is 113 × 10⁻¹⁶ Ω m² in the ab plane and 33.6 along c, with a harmonic mean of 63.2.", "The mean plasma frequency is 1.10 eV for the majority spin and 1.01 eV for the minority spin, which add in squares. In these sums the two spins have 0.06 and 0.41 states per eV and atom, with root-mean-square velocities of 5.07 and 1.73 × 10⁵ m/s. With one relaxation time, the current's spin polarisation is 8%, in favour of the majority spin.", "The remaining notes are on the crystal's structure and ground state.", "The magnetic order is undecided, since a rougher run with opposed spins, which are slight within the atomic spheres, ended near or below parallel spins and wasn't followed up. DFT often gives a metal weak moments that the real one lacks, so this one's may not be real."]}, "run_times": {"this_property": ["r²SCAN+rVV10 single point with band energies, 7 runs (9 atoms, 396 k-points, spin-polarised): from 22 s (bands at 42 k-points) to 80 s (bands at 320 k-points) on 16 vCPUs (AMD EPYC), summing to 5.5 min.", "BoltzTraP2, band interpolation and Boltzmann transport, 4 runs (9 atoms, 8 bands): from 3 s (42 irreducible k-points) to 5 s (450 irreducible k-points) on 4 vCPUs (AMD EPYC), summing to 16 s.", "Together these used 90 vCPU-minutes."]}}